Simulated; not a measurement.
{"formula": "InHfSe2", "space_group": "R3m", "property": "orbital make-up of the electronic states", "method": {"name": "r²SCAN+rVV10, with Löwdin's projections of the states", "program": "our DFT code", "known_error": "In our tests on 61 crystals, our DFT code and VASP agreed within 0.05 eV on a centre and 1 point on a share nine times in ten, but another choice of orbitals often changes a share by 10 to 60% of itself, and typically moves a centre by 0.1 eV, or by 0.3 for an early metal's d and 0.7 for a metal's p."}, "notes": ["Our DFT code projects the states on free atoms' orbitals, made orthogonal by Löwdin's method, and our own script averages over energy, so counts and shares are approximate.", "A shell's centre is the mean energy of the middle 80% of its filled states, over all its element's atoms, and its marks are the means around their 10% and 90% points. Its count includes its share of the bonds, so a formally empty shell has one too.", "Energies are from the Fermi level, and states are counted down to −17 eV. A shell may have gaps between its marks, so its centre is a mean and needn't be a level. Weight in a distant band can pull a mark far out, and the centre too.", "Densities of states are of both spins, and are converged to about 5%, except beside narrow peaks and in dips. Those at the Fermi level are averaged over about 0.1 eV, so beside a steep edge they take in its tail.", "The rest of the states lies in shells that aren't named, such as most elements' outer s, or in no orbital, as between the atoms. Most metals' empty p shells aren't projected on, so their neighbours' counts and shares take in part of that weight.", "These states are calculated without spin–orbit coupling, which would split Hf 5d, In 5p and Se 4p."], "structure": {"cell": {"a": 3.662, "c": 26.112}, "sites": [["In", "3a", 0, 0, 0], ["Hf", "3a", 0, 0, 0.1637], ["Se", "3a", 0, 0, 0.5591], ["Se", "3a", 0, 0, 0.7681]], "relaxed_in": "r²SCAN+rVV10", "starting_structure": "a calculated one from the Alexandria database"}, "values": {"filled_shells": {"In 5s": {"electrons_per_atom": 1.7, "centre_eV": -4.3, "lower_mark_eV": -6.9, "upper_mark_eV": -2.5}, "In 5p": {"electrons_per_atom": 1.3, "centre_eV": null, "lower_mark_eV": null, "upper_mark_eV": -0.2}, "Hf 5d": {"electrons_per_atom": 2.8, "centre_eV": null, "lower_mark_eV": null, "upper_mark_eV": -0.9}, "Se 4p": {"electrons_per_atom": 4.5, "centre_eV": -4.01, "lower_mark_eV": -6.0, "upper_mark_eV": -2.3}}, "states_at_the_fermi_level_per_eV_per_atom": 0.43, "mean_states_per_eV_per_atom_in_ranges_from_the_fermi_level": {"−1.5 to 0 eV": 0.18, "−0.3 to 0 eV": 0.4, "0 to 0.3 eV": 0.42, "0 to 1.5 eV": 0.52}, "shares_at_the_fermi_level_percent": {"Hf 5d": 45, "In 5p": 33, "Se 4p": 11, "In 5s": 5, "the rest": 6}, "states_at_the_fermi_level_per_eV_per_atom_of_its_element": {"In 5s": 0.087, "In 5p": 0.57, "Hf 5d": 0.76, "Se 4p": 0.094}}, "ground_state": {"method": "r²SCAN+rVV10", "program": "our DFT code", "energy_above_hull_meV_per_atom": 90, "magnetic_order": "none"}, "notes_on_the_results": {"notes": ["Part of In 5p lies far down, among the s bands, which pull its lower mark down to −10.5 eV, and can pull its centre too, which comes out at −3.52 eV, so neither is given as a value.", "Part of Hf 5d lies far down, among the s bands, which pull its lower mark down to −11.3 eV, and can pull its centre too, which comes out at −4.29 eV, so neither is given as a value.", "Within 1.5 eV of the Fermi level the density of states, per eV and atom and averaged over about 0.1 eV, is highest (0.76) at +1.00 eV. Within 1.5 eV of the Fermi level it is lowest (0.027) at −1.15 eV."]}, "run_times": {"this_property": ["Our DFT code, r²SCAN+rVV10 single point with density of states (4 atoms, 11×11×11 k-mesh, 21×21×21 k-mesh for the density of states): 24 s on 16 vCPUs (AMD EPYC)."]}}